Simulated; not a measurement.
{"formula": "NaAg2OsBr8", "space_group": "P2/m", "property": "electric field gradients and quadrupole couplings", "method": {"name": "r²SCAN+rVV10", "program": "dft", "known_error": "These runs use the DFT code's usual PAW data, as the ground state did."}, "notes": ["The gradients are for atoms at rest. Vzz is the tensor's principal value of largest size. A coupling is the size of eQVzz/h, for the isotope's tabulated quadrupole moment Q (Stone, IAEA, INDC(NDS)-0833, 2021). A site's number counts its element's sites in the structure's order.", "Spin–orbit coupling is left out, which can move the gradients at and beside Os. In our tests it moved some heavy elements' by next to nothing, and Bi's in Bi₂Se₃ by over half.", "We haven't compared a gradient at Os with measurement, so the known error doesn't cover it.", "The gradients are those of the magnetic state, whose order, uneven filling of the orbitals or slight distortion can give a site a gradient or an asymmetry that the structure's symmetry forbids. Where it makes a site's atoms differ, the largest is given. An NQR line leaves out the hyperfine field of that order, which would split it.", "The gradient at Os depends on how its open d shell is filled, which spin–orbit coupling, left out here, can change. In our tests on four salts of Fe with nearly degenerate d orbitals, the splittings were mostly 1.6 to 3 times too large.", "The remaining notes are on the crystal's structure and ground state.", "Without a U, r²SCAN+rVV10 can turn an insulating oxide or halide with moments into a metal.", "The magnetic orders were compared without spin–orbit coupling, which is strong on Os, and can change which is lowest.", "r²SCAN+rVV10 can give a metal moments that are too large, or that the real one lacks, and can choose the wrong order."], "caution": "Some of these results are doubtful; see the notes after them.", "values": {"sites": {"Na": {"Vzz_1e21_V_per_m2": -0.58, "asymmetry": 0.97, "isotope": "23Na", "quadrupole_coupling_size_MHz": 1.46, "highest_NQR_line_MHz": 0.839}, "Ag": {"Vzz_1e21_V_per_m2": 0.61, "asymmetry": 0.25}, "Os": {"Vzz_1e21_V_per_m2": 16.1, "asymmetry": 0.47, "Vzz_axis": "at 44° to its shortest bond (to Br)", "isotope": "189Os", "quadrupole_coupling_size_MHz": 335, "highest_NQR_line_MHz": 174}, "Br1": {"Vzz_1e21_V_per_m2": -17.6, "asymmetry": 0.48, "isotope": "79Br", "quadrupole_coupling_size_MHz": 131, "highest_NQR_line_MHz": 68.2}, "Br2": {"Vzz_1e21_V_per_m2": 28.1, "asymmetry": 0.38, "isotope": "79Br", "quadrupole_coupling_size_MHz": 210, "highest_NQR_line_MHz": 107}, "Br3": {"Vzz_1e21_V_per_m2": 36.1, "asymmetry": 0.09, "isotope": "79Br", "quadrupole_coupling_size_MHz": 270, "highest_NQR_line_MHz": 135}}}, "structure": {"cell": {"a": 6.397, "b": 8.073, "c": 6.847, "beta": 112.41}, "sites": [["Na", "1a", 0, 0, 0], ["Ag", "2k", 0, 0.2309, 0.5], ["Os", "1b", 0, 0.5, 0], ["Br", "2m", 0.2704, 0, 0.7485], ["Br", "2n", 0.2163, 0.5, 0.7668], ["Br", "4o", 0.2585, 0.2866, 0.2271]], "relaxed_in": "r²SCAN+rVV10", "starting_structure": "a calculated one from the Alexandria database"}, "ground_state": {"method": "r²SCAN+rVV10", "program": "dft", "energy_above_hull_meV_per_atom": 19, "magnetic_order": "antiferromagnetic"}, "notes_on_the_results": {"notes": ["By Löwdin's projections in the DFT code, Os's d orbitals hold 6.49 electrons, and dxy + dx²−y² − (dxz + dyz)/2 − dz² is +0.31, with z along the axis of Vzz. These counts move charge from anions to cations, so they compare only between sites with like neighbours, and to about 0.03 electron. A positive imbalance makes Vzz more positive, but uneven p orbitals, which aren't counted, often outweigh it.", "At Na, Ag, Br1, Br2 and Br3, a coarser mesh of k-points may change the gradient by up to a quarter, or by 0.04 × 10²¹ V/m² where it is small.", "Where the asymmetry is near 1, Vzz's sign and axis say little.", "The remaining notes are on the crystal's structure and ground state.", "Spin–orbit coupling takes the ground state's density of states at the Fermi level from 0.29 to 0.36 per eV per atom."]}, "run_times": {"this_property": ["r²SCAN+rVV10 single point with electric field gradients (24 atoms, 288 k-points, spin-polarised): 2.4 min on 16 vCPUs (Intel Xeon).", "r²SCAN+rVV10 single point with electric field gradients on a coarser k-mesh as a check (24 atoms, 144 k-points, spin-polarised): 3.1 min on 16 vCPUs (Intel Xeon).", "r²SCAN+rVV10 single point (24 atoms, 144 k-points, spin-polarised): 1.8 min on 16 vCPUs (Intel Xeon).", "Together these used 2.0 vCPU-hours."]}}